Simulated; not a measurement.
{"step": "CHCCHCCH* → CHCCH* + CHC*", "face": "Mo(110)", "about": "Part of a network of reactions for the thermal atomic layer deposition of Mo on itself. The slab was cut from the crystal at rev-vdW-DF2's lattice (a = 3.149 Å), and is 6.7 Å thick, with its lowest 50% of atoms held. In rev-vdW-DF2's tests of this slab with Cl, CO and an adatom, a finer k-mesh than the energies' moved an energy of adsorption by up to 0.03 eV (1.5%), a wider cell (where the site was the same) by 0.02 eV (0.8%), and more held layers by 0.02 eV (0.9%), where the percentages are of those energies' mean size. ", "method": "Plane-wave PAW DFT in our DFT code. rev-vdW-DF2 made the structures and vibrations, from starts that learned potentials proposed, and r²SCAN+rVV10, optB88-vdW and RPBE are single points on those structures. optB88-vdW is close kin to rev-vdW-DF2, so their agreement shows little, and RPBE has no dispersion, so it binds large fragments too weakly. A star marks what is adsorbed. Each fragment is alone in its cell on a clean face, where a film that grows is crowded and rough. Energies are electronic, with no zero-point energy unless they say so. The slab is Mo64, with its lowest 32 atoms held, in a cell of 1.12 nm² by 22.5 Å, with a dipole correction. Its k-mesh is 2×2 shifted for structures and 3×3 for energies, which are extrapolated from a Gaussian smearing of 0.2 eV. Each energy had a search for lower electronic states. rev-vdW-DF2's also tested for a magnet, and the other methods have spin only where it found one. Wavenumbers are with the slab held still, so by the reduced mass the stretch of a bond to one of its atoms is too low, by up to about half where that atom is much the lighter. Reactants and products are each at their lowest found, and apart, from runs that aren't among those timed here. Atoms count as bonded within 1.22 times the sum of their covalent radii plus 0.1 Å, and hollows of different stacking aren't told apart.", "search": "The learned potential PET-MAD began 18 scans and 40 guesses with the bonds half made, and refined the lowest, which it also tried at 24 other places. Another learned potential climbed from 32 copies of the lowest tops. DFT tried 1 of the lowest paths, and a lower one may exist. Moves between sites and conformers are taken to be faster than the step. One calculator jumped between all these structures, which is the likely cause of any warning on its trajectory's energy.", "known_errors": ["Against 15 barriers of small molecules on Ru, Rh, Ir and NiAl, derived from measurements (three are those of functionals that match molecular beams, one of them RPBE), the mean absolute error was 0.41 eV (46% of the mean size) in rev-vdW-DF2, 0.50 (55%) in r²SCAN+rVV10, 0.35 (39%) in optB88-vdW and 0.16 (18%) in RPBE. On average rev-vdW-DF2 put the 7 from the gas 0.56 eV (77%) too low, the 5 splittings on the surface 0.29 eV (31%) too low and the 3 recombinations 0.28 eV (22%) too high. In rev-vdW-DF2, 29 differences between them of over 0.2 eV (0.87 on average) were 58% off, and 86% had the right sign. So rev-vdW-DF2 missed our pass mark (0.2 eV and 25%, with differences under 50% off and 85% right in sign). RPBE met it. Trends between faces are barely tested. No measured case had a halogen, a precursor or a large ligand, or was on Mo or a silicide.", "A random 162 steps were searched again on PET-MAD alone, about three times as hard and from another seed. In rev-vdW-DF2 its top was over 0.1 eV lower (about 14% of a typical barrier) in 24, and that much higher in 11. Only 10 of the lower ones were converged saddles that lead to the products, and those were at most 0.5 eV lower.", "As a test of the program alone, VASP made r²SCAN+rVV10 single points on the same structures for 1099 steps of smaller fragments without spin. Its barriers differed from our DFT code's by a mean 0.004 eV (0.6% of their mean size), and by at most 0.03."], "outcome": "The top is a saddle that was converged on DFT's forces, with a negative curvature along its mode. DFT relaxations from its two sides gave the structures before and after it. Those could stop at 0.05 eV/Å, so either may be a shelf and no true minimum.", "top_above_the_reactants_eV": {"rev-vdW-DF2": 1.06, "r²SCAN+rVV10": 1.03, "optB88-vdW": 1.12, "RPBE": 1.16, "range": "0.13 eV, 12% of their mean size (0.09 eV without RPBE)"}, "reaction_energy_eV": {"rev-vdW-DF2": -0.33, "r²SCAN+rVV10": -0.46, "optB88-vdW": -0.32, "RPBE": -0.3, "range": "0.16 eV, 45% of their mean size (0.14 eV without RPBE)", "signs": "agree"}, "rates": {"about": "By transition-state theory, at kT/h over the highest in free energy of the top and the two sides, with no tunnelling, diffusion or count of equivalent paths. Where two fragments meet, a constant is per site, and is to be multiplied by both coverages. The adsorbate's atoms vibrate harmonically on a rigid slab, with imaginary modes and those under 50 cm⁻¹ raised to that, which understates the entropy of what is loosely bound.", "°C": [200, 300, 400], "forward": {"rev-vdW-DF2_zero_point_change_to_the_top_eV": -0.09, "rev-vdW-DF2_prefactor_over_the_top_at_300_°C_per_s": "6.8e+12", "log10_rate_constant_per_s": {"rev-vdW-DF2": [2.3, 4.2, 5.5], "r²SCAN+rVV10": [2.7, 4.5, 5.8], "optB88-vdW": [1.8, 3.7, 5.1], "RPBE": [1.3, 3.4, 4.8], "range": [1.4, 1.1, 1.0], "range_without_RPBE": [0.9, 0.8, 0.7]}}, "backward": {"rev-vdW-DF2_zero_point_change_to_the_top_eV": -0.02, "rev-vdW-DF2_prefactor_over_the_top_at_300_°C_per_s": "8.6e+12", "log10_rate_constant_per_s": {"rev-vdW-DF2": [-1.7, 0.9, 2.7], "r²SCAN+rVV10": [-2.8, 0.0, 2.0], "optB88-vdW": [-2.1, 0.5, 2.4], "RPBE": [-2.4, 0.3, 2.2], "range": [1.1, 0.9, 0.7], "range_without_RPBE": [1.1, 0.9, 0.7]}}}, "in_rev-vdW-DF2": {"apart": {"CHCCHCCH*": "C to 3 Mo (×4); C to 1 Mo", "CHCCH*": "C to 3 Mo (×3)", "CHC*": "C to 3 Mo (×2)"}, "along_the_path": {"before": {"eV_against_the_top_on_the_structures_mesh": -0.89, "parting_C3–C4_Å": 1.46, "bonded": "C to 3 Mo (×4); C to 2 Mo"}, "top": {"eV_against_the_top_on_the_structures_mesh": 0.0, "parting_C3–C4_Å": 2.08, "bonded": "C to 3 Mo (×5)"}, "after": {"eV_against_the_top_on_the_structures_mesh": -0.08, "parting_C3–C4_Å": 2.41, "bonded": "C to 3 Mo (×5)"}}, "at_the_top": {"bonds_to_the_slab_Å": {"C1–Mo(s)": [2.2, 2.32, 2.34], "C3–Mo(s)": [2.06, 2.12, 2.25], "C4–Mo(s)": [2.27, 2.29, 2.35], "C6–Mo(s)": [2.12, 2.15, 2.26], "C7–Mo(s)": [2.23, 2.24, 2.26]}, "own_bonds_Å": {"C1–H2": 1.1, "C1–C3": 1.4, "C4–H5": 1.1, "C4–C6": 1.45, "C6–C7": 1.46, "C7–H8": 1.1}, "bader_charge_e": -2.67, "bader_charges_e": {"C1": -0.55, "H2": 0.06, "C3": -0.72, "C4": -0.41, "H5": 0.08, "C6": -0.59, "C7": -0.62, "H8": 0.07}, "work_function_eV": {"clean": 4.84, "with_it": 4.42}, "d_band_centre_of_the_bonded_atoms_when_clean_eV": -0.21, "largest_move_of_a_slab_atom_Å": 0.29, "wavenumbers_cm-1": "47i 274 291 309 330 363 386 427 438 457 474 518 685 733 783 836 904 953 1045 1164 1233 2940 2946 3009", "structure_Å": "C1 0.00 0.00 1.61; H2 -0.36 0.25 2.63; C3 1.16 -0.75 1.39; C4 0.84 -2.79 1.68; H5 0.50 -2.61 2.71; C6 1.93 -3.71 1.43; C7 1.93 -5.17 1.52; H8 1.86 -5.63 2.52; Mo(s) -0.41 -1.71 0.10; Mo(s) -1.29 0.89 0.07; Mo(s) 1.50 0.84 0.02; Mo(s) 2.47 -1.86 0.25; Mo(s) 0.44 -4.31 0.06; Mo(s) 3.44 -4.40 0.06; Mo(s) 1.53 -6.83 0.08"}}, "run_times": ["a search for a fragment's poses with the learned potential PET-MAD (72 atoms): 295 s on 16 vCPUs (AMD EPYC).", "a search for a step's saddles with the learned potential PET-MAD (72 atoms): 301 s on 16 vCPUs (AMD EPYC).", "rev-vdW-DF2 search for a saddle and its ends in our DFT code, with the learned potential PET-MAD choosing the steps (72 atoms): 287 s on 16 vCPUs (AMD EPYC).", "rev-vdW-DF2 relaxation of a slab in our DFT code (64 atoms): 29 s on 16 vCPUs (AMD EPYC).", "rev-vdW-DF2 single point on a slab in our DFT code, with a search for lower electronic states, 3 runs (64 to 72 atoms): 19 to 429 s each on 16 vCPUs (AMD EPYC).", "r²SCAN+rVV10 single point on a slab in our DFT code, with a search for lower electronic states, 2 runs (64 to 72 atoms): 123 to 185 s each on 16 vCPUs (AMD EPYC).", "optB88-vdW single point on a slab in our DFT code, with a search for lower electronic states, 2 runs (64 to 72 atoms): 37 to 77 s each on 16 vCPUs (AMD EPYC).", "RPBE single point on a slab in our DFT code, with a search for lower electronic states, 2 runs (64 to 72 atoms): 32 to 54 s each on 16 vCPUs (AMD EPYC).", "searches for saddles and their ends with a learned potential, and not DFT (72 atoms): 15 s on one shared H100.", "rev-vdW-DF2 force constants of an adsorbate by finite differences in our DFT code, 2 runs (72 atoms): 371 to 473 s each on 16 vCPUs (AMD EPYC)."]}